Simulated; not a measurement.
{"formula": "CuBS2", "space_group": "I-42d", "property": "point defect", "of": {"defect": "Cl on S's site"}, "method": {"name": "HSE06 supercell at one k-point, with the atoms held where r²SCAN left them after a search in PBEsol, and corrected for its size", "program": "VASP 6.6.1, with our DFT code for the band gap and the permittivities, and pydefect 0.10.1 for the correction", "known_error": "Twenty donors' levels were 0.13 eV from measured ones on average, but the eight deeper than 0.1 eV were 0.3 off and the worst 1.2."}, "notes": ["Charges from +1 to −1 were calculated, in a supercell of 64 atoms whose images lie 10.0 Å apart. There, at one mean-value k-point, away from Γ, VASP relaxed eleven defect structures with PBEsol, and then, with r²SCAN, the best at each charge that the defect held. A relaxation stops, often at its first step in the second functional, once it is predicted to gain under 4 meV more in the first or 8 meV in the second, and that gain is counted. One that runs out of steps may have up to 50 meV left. The size correction (after Kumagai and Oba) uses a static permittivity of 9.0 to 9.2 by axis.", "Only the nearest neighbours are listed, so longer bonds may be left out.", "The remaining notes are on the crystal's structure and ground state.", "r²SCAN puts Cu's and Ag's filled d levels too high, so such a compound's gap is typically 0.6 to 1.1 eV too narrow, and can close."], "caution": "Some of these results are doubtful; see the notes after them.", "structure": {"cell": {"a": 4.988, "c": 9.042}, "sites": [["Cu", "4a", 0, 0, 0], ["B", "4b", 0, 0, 0.5], ["S", "8d", 0.303, 0.25, 0.125]], "relaxed_in": "r²SCAN", "starting_structure": "a calculated one from the Materials Project"}, "values": {"host_band_gap_eV": 2.77, "stable_charges": [1, 0, -1], "transition_levels": [{"charges": "+1/0", "above_valence_band_eV": 1.82, "below_conduction_band_eV": 0.95}, {"charges": "0/-1", "above_valence_band_eV": 2.54, "below_conduction_band_eV": 0.22}]}, "ground_state": {"method": "r²SCAN", "program": "our DFT code", "energy_above_hull_meV_per_atom": 0, "magnetic_order": "none"}, "notes_on_the_results": {"notes": ["VASP then ran HSE06 on four of the defect's structures and on the perfect cell, with the atoms held. Those are the states that were stable in r²SCAN or might become so, and the hybrid hasn't tested any other charge. The valence-band top is the perfect cell's highest level, moved by r²SCAN's step from its k-point to the true top, and the gap of 2.8 eV is HSE06's by our DFT code.", "As the Fermi level rises through the gap, the defect's charge goes from +1 to 0, then −1. (+1/0) lies 1.82 eV above the valence-band top and 0.95 eV below the conduction-band bottom. (0/−1) lies 2.54 eV above the valence-band top and 0.22 eV below the conduction-band bottom.", "Counting from the valence-band top, the study from r²SCAN's energies, in the same gap, has (+1/0) at 1.69 eV; (0/−1) unsettled at 2.74 eV. That study's energy at a charge of 0 isn't plain r²SCAN's, whose self-interaction tends to spread a carrier. The trapped electron's energy is taken from its orbital, as calculated in the same structure without that carrier. Not all of that study's levels are settled.", "At a charge of +1, it has 1 B at 1.89 Å and 2 Cu at 2.41 to 2.50 Å, where S had 2 B at 1.95 Å and 2 Cu at 2.26 Å, and one B atom has moved 0.8 Å away from the defect's site. At a charge of 0, with one unpaired electron and 61% of the atoms' spin on one B and one Cu, it has 1 B at 1.89 Å and 2 Cu at 2.42 to 2.51 Å, where S had 2 B at 1.95 Å and 2 Cu at 2.26 Å, and one B atom has moved 1.0 Å away from the defect's site. At a charge of −1, it has 1 B at 1.89 Å and 2 Cu at 2.42 to 2.50 Å, where S had 2 B at 1.95 Å and 2 Cu at 2.26 Å, and one B atom has moved 1.1 Å away from the defect's site.", "With self-interaction taken out, the study in r²SCAN traps an electron 1.07 eV from the conduction-band bottom, at a charge of 0. Methods can differ by half an eV or more on such a carrier, even on one structure.", "HSE06 often makes so wide a gap too narrow, by a few tenths of an eV or, in the widest, by over 2 eV, so levels may lie further from one edge or both than is given, and one just inside the true gap may be missed."]}, "run_times": {"this_property": ["Our DFT code, r²SCAN single point (8 atoms, 75 k-points): 4 s on 4 vCPUs (AMD EPYC).", "Our DFT code, HSE06 single point with band energies (8 atoms, 75 k-points, bands at 2 k-points): 20 s on 16 vCPUs (AMD EPYC).", "Our DFT code, r²SCAN single point with band energies (8 atoms, 6×6×6 k-mesh, bands at 4 k-points): 6 s on 4 vCPUs (AMD EPYC).", "Our DFT code, r²SCAN DFPT Γ-point phonons, permittivity and Born charges with their ground state (8 atoms, 128 k-points, 128-point k-mesh for the density and further k-points of its own for the field's response): 12 s on 16 vCPUs (AMD EPYC).", "pydefect, finite-size charge corrections, 17 runs: 2 to 3 s each on 4 vCPUs, summing to 41 s.", "Its runs, timed or not, include those on the perfect crystal, and the semilocal search for the defect's structures."]}}